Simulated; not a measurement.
{"formula": "SrGe2", "space_group": "P-3m1", "property": "relaxed structure and ground state", "method": {"name": "rVV10", "program": "VASP 6.6.1", "in_general": "The crystal is relaxed with density functional theory in VASP, a plane-wave PAW code, using rVV10, a nonlocal van der Waals functional, with spin. DFT starts from a learned potential's guess (PET-MAD or PET-OMat) where that lies near the starting structure, and from the starting structure too where the guess goes far. A few collinear magnetic orders are tried wherever a moment survives, and the relaxation keeps the starting symmetry unless such an order lowers it. All this is at 0 K, for perfectly ordered crystals, without zero-point energy, spin–orbit coupling or a Hubbard U. VASP gives the energies, forces and stresses, and our own optimiser moves the atoms and the cell, with the stress corrected for the finite cutoff."}, "structure": {"cell": {"a": 4.206, "c": 5.18}, "sites": [["Sr", "1a", 0, 0, 0], ["Ge", "2d", "1/3", "2/3", 0.3998]], "relaxed_in": "rVV10", "starting_structure": "a measured one from the Crystallography Open Database", "before_relaxation": {"space_group": "P-3m1", "cell": {"a": 4.104, "c": 5.165}, "sites": [["Sr", "1a", 0, 0, 0], ["Ge", "2d", "1/3", "2/3", 0.406]]}}, "values": {"volume_Å3_per_atom": 26.45, "density_g_per_cm3": 4.87, "formation_energy_eV_per_atom": -0.523, "band_gap_eV": 0.0, "magnetic_order": "none"}, "measured": ["Measured at an unlisted temperature: a = 4.104 Å and c = 5.165 Å (Zeitschrift für Naturforschung B 34, 524, 1979; COD 7221212). That crystal was made under high pressure. The relaxed volume is 5.3% larger. In the measured cell, the relaxed fractional coordinates put every atom within 0.04 Å of its measured place."], "notes_on_the_results": {"notes": ["Relaxed SrGe₂: space group P-3m1, 3 atoms in the primitive cell, 26.45 Å³ per atom, 4.87 g/cm³", "Neighbours: Sr has 6 Ge at 3.19 Å [octahedron, angles 82 to 98°]. Ge has 3 Ge at 2.64 Å and 3 Sr at 3.19 Å.", "Formation energy: −0.523 eV per atom, from fcc Sr (space group Fm-3m) and Ge (space group Fd-3m).", "Magnetism: no moments survive from a start with parallel spins.", "Band gap (rVV10): none, as the valence and conduction bands overlap, by at least 0.24 eV. The density of states at the Fermi level, averaged over about 0.1 eV, is 0.10 per eV per atom."]}, "run_times": {"this_calculation": ["VASP, rVV10 single point (3 atoms, 72 k-points, spin-polarised, light settings): 22 s on 16 vCPUs (AMD EPYC).", "The learned potential PET-OMat, finite-difference Hessian to precondition DFT's relaxation, 3 runs (3 atoms): 8 to 13 s each on 4 vCPUs (Intel Xeon), summing to 31 s.", "VASP, rVV10 relaxation, 3 runs (3 atoms): from 58 s (144 k-points, 4 steps) to 2.5 min (1,764 k-points, 3 steps) on 16 vCPUs, summing to 4.8 min.", "VASP, rVV10 single point with band energies (3 atoms, 800 k-points, bands at 819 k-points): 88 s on 16 vCPUs (AMD EPYC).", "Together these used 1.8 vCPU-hours."]}}